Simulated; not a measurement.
{"formula": "TlAgTeBr6", "space_group": "P312", "property": "electric field gradients and quadrupole couplings", "method": {"name": "r²SCAN+rVV10", "program": "dft", "known_error": "In our tests on 74 crystals, 83 quadrupole couplings of various elements lay typically 10% from the measured ones, and within 25% four times in five, though small ones can be far off."}, "notes": ["The gradients are for atoms at rest. Vzz is the tensor's principal value of largest size. A coupling is the size of eQVzz/h, for the isotope's tabulated quadrupole moment Q (Stone, IAEA, INDC(NDS)-0833, 2021).", "Spin–orbit coupling is left out, which can move the gradients at and beside Tl and Te. In our tests it moved some heavy elements' by next to nothing, and Bi's in Bi₂Se₃ by over half.", "We haven't compared a gradient at Tl with measurement, so the known error doesn't cover it.", "The remaining notes are on the crystal's structure and ground state.", "r²SCAN+rVV10 puts Cu's and Ag's filled d levels too high, so such a compound's gap is typically 1 to 2 eV too narrow, and can close.", "With spin–orbit coupling a gap in r²SCAN+rVV10 is usually too narrow, so it needn't be nearer the real one than the gap without."], "structure": {"cell": {"a": 7.208, "c": 6.873}, "sites": [["Tl", "1a", 0, 0, 0], ["Ag", "1d", "1/3", "2/3", 0.5], ["Te", "1f", "2/3", "1/3", 0.5], ["Br", "6l", 0.3733, 0.0128, 0.7309]], "relaxed_in": "r²SCAN+rVV10", "starting_structure": "a calculated one from the Alexandria database"}, "values": {"sites": {"Tl": {"Vzz_1e21_V_per_m2": -0.93, "asymmetry": 0.0}, "Ag": {"Vzz_1e21_V_per_m2": 0.72, "asymmetry": 0.0}, "Te": {"Vzz_1e21_V_per_m2": 0.36, "asymmetry": 0.0}, "Br": {"Vzz_1e21_V_per_m2": 36.5, "asymmetry": 0.41, "Vzz_axis": "towards a neighbouring Te", "isotope": "79Br", "quadrupole_coupling_size_MHz": 272, "highest_NQR_line_MHz": 140}}}, "ground_state": {"method": "r²SCAN+rVV10", "program": "dft", "energy_above_hull_meV_per_atom": 51, "magnetic_order": "none"}, "notes_on_the_results": {"notes": ["By Löwdin's projections, Br's p orbital along the axis of Vzz holds 1.55 electrons, and the two across it 1.90 each on average. These counts move charge from anions to cations, so they compare only between sites with like neighbours, and to about 0.03 electron. In our tests such counts followed large changes of a gradient, but not always those of about 10%."]}, "run_times": {"this_property": ["r²SCAN+rVV10 single point with electric field gradients (9 atoms, 150 k-points): 22 s on 4 vCPUs (Intel Xeon).", "r²SCAN+rVV10 single point (9 atoms, 150 k-points): 42 s on 4 vCPUs (Intel Xeon).", "Together these used 4.3 vCPU-minutes."]}}